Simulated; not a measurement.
{"formula": "Li3LaPu2S6", "space_group": "C2/m", "property": "band gap", "method": {"name": "HSE06, without phonons or spin–orbit coupling", "program": "dft", "known_error": "We have no test on such magnets, and in our tests on four magnetic dioxides of actinides HSE06 missed the measured gap by 0.3 eV on average."}, "notes": ["Whether the gap is direct is judged in the zone of the magnetic cell, which is 4 times as large as the crystal's primitive cell and folds its bands.", "Spin–orbit coupling, which is left out, splits a partly filled f shell, and may change this gap markedly.", "The remaining notes are on the crystal's structure and ground state.", "A partly filled 5f shell has several states in r²SCAN, and a calculation can end in one that is up to 0.1 eV per atom above the lowest, with another gap and another ranking of the magnetic orders.", "r²SCAN puts the filled 5f levels of plutonium too high and the empty ones too low, so the real gap may be much wider than r²SCAN's.", "r²SCAN can choose the wrong magnetic order, or give one to a crystal that really has none."], "caution": "The crystal's structure or ground state is in some doubt; see the notes after the results.", "values": {"band_gap_eV": 2.45, "gap_type": "indirect", "least_direct_gap_eV": 2.53, "band_gap_with_spin_orbit_eV": null}, "structure": {"cell": {"a": 7.04, "b": 12.237, "c": 6.587, "beta": 110.48}, "sites": [["Li", "2a", 0, 0, 0], ["Li", "4g", 0, 0.3233, 0], ["La", "2d", 0, 0.5, 0.5], ["Pu", "4h", 0, 0.166, 0.5], ["S", "4i", 0.2411, 0, 0.7542], ["S", "8j", 0.2464, 0.1709, 0.2469]], "relaxed_in": "r²SCAN", "starting_structure": "a calculated one from the Alexandria database"}, "ground_state": {"method": "r²SCAN", "program": "dft", "energy_above_hull_meV_per_atom": 30, "band_gap_eV": 0.89, "band_gap_with_spin_orbit_eV": 0.71, "magnetic_order": "antiferromagnetic"}, "notes_on_the_results": {"notes": ["HSE06 with spin–orbit coupling isn't set up here for magnets. The change that the coupling makes in r²SCAN would leave a gap of 2.27 eV, but what it does to this partly filled shell there needn't hold in HSE06.", "The remaining notes are on the crystal's structure and ground state.", "The ground state's moments on plutonium are the spins alone, without the orbital moments that spin–orbit coupling brings. The real moments on plutonium, and their order, may be quite different, or they may vanish.", "In its magnetic order, a distortion shifts atoms by up to 0.01 Å, which is averaged out in the structure that is given.", "The ground state's band edges weren't searched for again with spin–orbit coupling, so its gap with that may be too wide."]}, "run_times": {"this_property": ["HSE06 single point with band energies, with its SCF unconverged, 2 runs (48 atoms, 9 k-points, bands at 7 k-points, spin-polarised): 8.2 to 13 min each on 32 vCPUs (Intel Xeon).", "PBEsol+U single point, with its SCF unconverged, 2 runs (48 atoms, 4 k-points, spin-polarised): 8.0 to 8.6 min each on 4 vCPUs (Intel Xeon).", "PBEsol+U single point (48 atoms, 4 k-points, spin-polarised): 4.5 min on 16 vCPUs (Intel Xeon).", "PBEsol+U single point (48 atoms, 4 k-points, spin-polarised): 77 s on 4 vCPUs (Intel Xeon).", "PBEsol+U search for the lowest filling of the orbitals (48 atoms, 4 k-points, spin-polarised, light settings): 2.0 min on 16 vCPUs (AMD EPYC).", "HSE06 single point with band energies (48 atoms, 9 k-points, bands at 7 k-points, spin-polarised): 56 min on 32 vCPUs (Intel Xeon).", "Together these used 44 vCPU-hours."]}}